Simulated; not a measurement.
{"series": "CCO* → C2* + O* on Ru(0001)", "what_changes": "the layer that covers the face", "about": "These values are gathered from the members' own records, and the series may have further members that aren't given here. A pair of members is compared in the methods that have both. The methods disagree on it if two put it in opposite orders, each by more than any stated margin, and it's otherwise too close to tell if one is within that margin. Signs are counted likewise. A percentage is null where the mean size is within the margin. Agreement between methods doesn't show that they're right.", "quantities": [{"quantity": "the top above the reactants, in eV", "methods_and_checks": ["Plane-wave PAW DFT. rev-vdW-DF2 made the structures and vibrations, from starts that learned potentials proposed, and r²SCAN+rVV10, optB88-vdW and RPBE are single points on those structures. optB88-vdW is close kin to rev-vdW-DF2, so their agreement shows little. RPBE has no dispersion, so it binds large fragments too weakly, to the slab and to each other. A star marks what is adsorbed. Energies are electronic, with no zero-point energy unless they say so. PET-MAD ran with D3 dispersion. A covered cell keeps its whole layer, and no barrier to getting through that is counted. Against 15 barriers of small molecules on Ru, Rh, Ir and NiAl, derived from measurements (three are those of functionals that match molecular beams, one of them RPBE), the mean absolute error was 0.41 eV (46% of the mean size) in rev-vdW-DF2, 0.50 (55%) in r²SCAN+rVV10, 0.35 (39%) in optB88-vdW and 0.16 (18%) in RPBE. On average rev-vdW-DF2 put the 7 from the gas 0.56 eV (77%) too low, the 5 splittings on the surface 0.29 eV (31%) too low and the 3 recombinations 0.28 eV (22%) too high. In rev-vdW-DF2, 29 differences between them of over 0.2 eV (0.87 on average) were 58% off, and 86% had the right sign. So rev-vdW-DF2 missed our pass mark (0.2 eV and 25%, with differences under 50% off and 85% right in sign). RPBE met it. Trends between faces are barely tested. No measured case had a halogen, a precursor or a large ligand, or was on Mo or a silicide. That check is of clean faces. Among spectators only two values were checked, water's binding among O on Ru and CO's barrier to burning among O on Rh (with 0.44 of a layer, against the measured 0.5), and the mean absolute error was 0.18 eV (20% of the mean size) in rev-vdW-DF2, 0.33 (37%) in r²SCAN+rVV10, 0.18 (21%) in optB88-vdW and 0.27 (30%) in RPBE. These are too few for a pass."], "members": [{"member": "none", "rev-vdW-DF2": 1.95, "r²SCAN+rVV10": 1.96, "optB88-vdW": 2.05, "RPBE": 2.32}, {"member": "O*, 14 in the cell, or 13.8 a nm²", "rev-vdW-DF2": 4.44, "r²SCAN+rVV10": 4.52, "optB88-vdW": 4.47, "RPBE": 4.87}], "agreement": {"margin": 0.05, "all methods but RPBE": {"on_each_member's_sign": {"agree": 2, "disagree": 0}, "on_each_pair's_order": {"agree": 1, "disagree": 0}}, "all methods": {"on_each_member's_sign": {"agree": 2, "disagree": 0}, "on_each_pair's_order": {"agree": 1, "disagree": 0}}, "r²SCAN+rVV10 against rev-vdW-DF2": {"on_each_member's_sign": {"agree": 2, "disagree": 0}, "on_each_pair's_order": {"agree": 1, "disagree": 0}, "mean_difference": 0.045, "mean_absolute_difference_as_percent_of_the_mean_size": 1.4, "mean_absolute_difference_in_changes_between_members_as_percent_of_their_mean_size": 2.8}, "optB88-vdW against rev-vdW-DF2": {"on_each_member's_sign": {"agree": 2, "disagree": 0}, "on_each_pair's_order": {"agree": 1, "disagree": 0}, "mean_difference": 0.065, "mean_absolute_difference_as_percent_of_the_mean_size": 2.0, "mean_absolute_difference_in_changes_between_members_as_percent_of_their_mean_size": 2.8}, "RPBE against rev-vdW-DF2": {"on_each_member's_sign": {"agree": 2, "disagree": 0}, "on_each_pair's_order": {"agree": 1, "disagree": 0}, "mean_difference": 0.4, "mean_absolute_difference_as_percent_of_the_mean_size": 12.5, "mean_absolute_difference_in_changes_between_members_as_percent_of_their_mean_size": 2.4}}}]}